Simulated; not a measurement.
{"formula": "RbLuHgS3", "space_group": "Cmcm", "property": "band gap", "method": {"name": "HSE06, without phonons or spin–orbit coupling, but for the values that name the coupling", "program": "dft", "known_error": "In our tests on 150 semiconductors to which it gave 1 to 4 eV, HSE06 missed the measured gap by 0.3 eV on average, and was up to about 1 eV too narrow in ionic ones."}, "notes": ["The change that spin–orbit coupling makes to the gap is from HSE06 made self-consistent with it."], "structure": {"cell": {"a": 4.018, "b": 14.731, "c": 10.499}, "sites": [["Rb", "4c", 0, 0.2655, 0.25], ["Lu", "4a", 0, 0, 0], ["Hg", "4c", 0, 0.5608, 0.25], ["S", "4c", 0, 0.9443, 0.25], ["S", "8f", 0, 0.3771, 0.5344]], "relaxed_in": "r²SCAN+rVV10", "starting_structure": "a calculated one from the Open Quantum Materials Database"}, "values": {"band_gap_eV": 2.95, "gap_type": "direct", "valence_top_at": "Γ", "conduction_bottom_at": "Γ", "least_direct_gap_eV": 2.95, "band_gap_with_spin_orbit_eV": 2.93, "least_direct_gap_with_spin_orbit_eV": 2.93}, "ground_state": {"method": "r²SCAN+rVV10", "program": "dft", "energy_above_hull_meV_per_atom": 46, "band_gap_eV": 2.32, "band_gap_with_spin_orbit_eV": 2.3, "magnetic_order": "none"}, "run_times": {"this_property": ["HSE06 single point, 2 runs (12 atoms): 8 s (20 k-points) and 42 s (48 k-points) on 16 vCPUs.", "HSE06+SOC single point (12 atoms, 20 k-points): 93 s on 16 vCPUs (Intel Xeon).", "Together these used 38 vCPU-minutes."]}}